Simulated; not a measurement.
{"formula": "LaCu3Fe4O12", "space_group": "Im-3", "property": "electric field gradients and quadrupole couplings", "method": {"name": "r²SCAN+U (U = 2.5 eV on Fe)", "program": "dft", "known_error": "In our tests on 74 crystals, none a known magnet or with a U, 83 quadrupole couplings lay typically 10% from the measured ones, but small ones can be far off, and in four salts with nearly degenerate d orbitals Fe's Mössbauer splittings were mostly 1.6 to 3 times too large."}, "notes": ["The gradients are for atoms at rest. Vzz is the tensor's principal value of largest size. A coupling is the size of eQVzz/h, for the isotope's tabulated quadrupole moment Q (Stone, IAEA, INDC(NDS)-0833, 2021).", "The gradients are those of the magnetic state, whose order, uneven filling of the orbitals or slight distortion can give a site a gradient or an asymmetry that the structure's symmetry forbids. Where it makes a site's atoms differ, the largest is given. An NQR line leaves out the hyperfine field of that order, which would split it.", "The remaining notes are on the crystal's structure and ground state.", "The measured crystal that matches it was made under high pressure, and may be only metastable at normal pressure.", "In our tests on oxides, the gap in r²SCAN with a U missed measured ones by 0.5 eV on average, and was about as often too wide as too narrow.", "r²SCAN+U can choose the wrong magnetic order, or give one to a crystal that really has none."], "caution": "Some of these results are doubtful; see the notes after them.", "structure": {"cell": {"a": 7.425}, "sites": [["La", "2a", 0, 0, 0], ["Cu", "6b", 0, 0.5, 0.5], ["Fe", "8c", 0.25, 0.25, 0.25], ["O", "24g", 0, 0.1673, 0.313]], "relaxed_in": "r²SCAN+U (U = 2.5 eV on Fe)", "starting_structure": "a measured one from the Crystallography Open Database"}, "values": {"sites": {"La": {"Vzz_1e21_V_per_m2": 0.0}, "Cu": {"Vzz_1e21_V_per_m2": -14.5, "asymmetry": 0.18, "Vzz_axis": "along ⟨100⟩", "isotope": "63Cu", "quadrupole_coupling_size_MHz": 77.0, "highest_NQR_line_MHz": 38.7}, "Fe": {"Vzz_1e21_V_per_m2": -0.134, "asymmetry": 0.0}, "O": {"Vzz_1e21_V_per_m2": -8.62, "asymmetry": 0.91, "isotope": "17O", "quadrupole_coupling_size_MHz": 5.34, "highest_NQR_line_MHz": 1.43}}}, "ground_state": {"method": "r²SCAN+U", "program": "dft", "energy_above_hull_meV_per_atom": 0, "magnetic_order": "antiferromagnetic"}, "notes_on_the_results": {"notes": ["By Löwdin's projections, Cu's d orbitals hold 9.16 electrons, and dxy + dx²−y² − (dxz + dyz)/2 − dz² is −0.71, with z along the axis of Vzz. These counts move charge from anions to cations, so they compare only between sites with like neighbours, and to about 0.03 electron. A positive imbalance makes Vzz more positive, but uneven p orbitals, which aren't counted, often outweigh it.", "Where the asymmetry is near 1, Vzz's sign and axis say little."]}, "run_times": {"this_property": ["r²SCAN+U single point with electric field gradients (40 atoms, 5×5×5 k-mesh, spin-polarised): 13 s on 16 vCPUs (AMD EPYC).", "r²SCAN+U single point (40 atoms, 5×5×5 k-mesh, spin-polarised): 22 s on 16 vCPUs (AMD EPYC).", "Together these used 9.3 vCPU-minutes."]}}